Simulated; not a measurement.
{"series": "Al on In in InAs", "what_changes": "the dopant's concentration, and with it the shape of its ordered array", "about": "These values are gathered from the members' own records, and the series may have further members that aren't given here. A pair of members is compared in the methods that have both. The methods disagree on it if two put it in opposite orders, each by more than any stated margin, and it's otherwise too close to tell if one is within that margin. Signs are counted likewise. A percentage is null where the mean size is within the margin. Agreement between methods doesn't show that they're right.", "quantities": [{"quantity": "free electrons for each dopant, with holes negative", "methods_and_checks": ["Plane-wave PAW calculations in VASP 6.6.1 (our patched build) of ordered supercells with the undoped lattice, on r²SCAN's structures (with rVV10 in a layered host), with no spin–orbit coupling. Our own script unfolds their bands onto the host's."], "members": [{"member": "1.56% of the In sites (2.8×10²⁰ cm⁻³)", "r²SCAN": 0.0, "TASK": 0.0, "LAK": 0.0}, {"member": "3.12% of the In sites (5.6×10²⁰ cm⁻³)", "HSE06": 0.0, "r²SCAN": 0.0, "TASK": 0.0, "LAK": 0.0}, {"member": "6.25% of the In sites (1.1×10²¹ cm⁻³)", "HSE06": 0.0, "r²SCAN": 0.0, "TASK": 0.0, "LAK": 0.0}], "agreement": {"margin": 0.15, "all methods": {"on_each_member's_sign": {"agree": 0, "disagree": 0, "too_close_to_tell": 3}, "on_each_pair's_order": {"agree": 0, "disagree": 0, "too_close_to_tell": 3}}, "TASK against r²SCAN": {"on_each_member's_sign": {"agree": 0, "disagree": 0, "too_close_to_tell": 3}, "on_each_pair's_order": {"agree": 0, "disagree": 0, "too_close_to_tell": 3}, "mean_difference": 0.0, "mean_absolute_difference_as_percent_of_the_mean_size": null, "mean_absolute_difference_in_changes_between_members_as_percent_of_their_mean_size": null}, "LAK against r²SCAN": {"on_each_member's_sign": {"agree": 0, "disagree": 0, "too_close_to_tell": 3}, "on_each_pair's_order": {"agree": 0, "disagree": 0, "too_close_to_tell": 3}, "mean_difference": 0.0, "mean_absolute_difference_as_percent_of_the_mean_size": null, "mean_absolute_difference_in_changes_between_members_as_percent_of_their_mean_size": null}, "HSE06 against r²SCAN": {"on_each_member's_sign": {"agree": 0, "disagree": 0, "too_close_to_tell": 2}, "on_each_pair's_order": {"agree": 0, "disagree": 0, "too_close_to_tell": 1}, "mean_difference": 0.0, "mean_absolute_difference_as_percent_of_the_mean_size": null, "mean_absolute_difference_in_changes_between_members_as_percent_of_their_mean_size": null}}}, {"quantity": "the gap between the cell's own filled and empty bands, at the undoped lattice, in eV"}, {"quantity": "the change in the gap between the host's band edges, at the undoped lattice, in eV", "methods_and_checks": ["Plane-wave PAW calculations in VASP 6.6.1 (our patched build) of ordered supercells with the undoped lattice, on r²SCAN's structures (with rVV10 in a layered host), with no spin–orbit coupling. Our own script unfolds their bands onto the host's. None of these functionals has the carriers' dynamical screening, which narrows a real doped crystal's gap, and only the hybrid has part of their exchange. The gap's narrowing by carriers missed our check: for Si in β-Ga₂O₃ and Zn in GaAs, HSE06 gave only about 12% of that inferred from measurements, and the meta-GGAs about 5%. For 11 isovalent dopants in tetrahedral hosts and In₂O₃, HSE06's change of gap, with the lattice free, always had the measured sign, and a median error of 0.02 eV, or 18% (15 to 34% in the meta-GGAs). It missed our check on the differences between one host's dopants. The array's shape matters. For 147 dopants in two shapes of cell, scaled to one concentration, r²SCAN's change of gap differed by a median of 0.012 eV (28% of it), and for one in ten by over 0.04 eV, or more than its own size. The edges are the host's own, at Γ and at Γ, and each is the mean of any states that the dopant splits, at one k-point of the cell. Its own states, a split-off one or another valley may lie further into the gap."], "members": [{"member": "1.56% of the In sites (2.8×10²⁰ cm⁻³)", "r²SCAN": 0.015, "TASK": 0.021, "LAK": 0.011}, {"member": "3.12% of the In sites (5.6×10²⁰ cm⁻³)", "HSE06": 0.028, "r²SCAN": 0.032, "TASK": 0.043, "LAK": 0.024}, {"member": "6.25% of the In sites (1.1×10²¹ cm⁻³)", "HSE06": 0.058, "r²SCAN": 0.064, "TASK": 0.088, "LAK": 0.049}], "agreement": {"margin": 0.01, "all methods": {"on_each_member's_sign": {"agree": 3, "disagree": 0}, "on_each_pair's_order": {"agree": 3, "disagree": 0}}, "TASK against r²SCAN": {"on_each_member's_sign": {"agree": 3, "disagree": 0}, "on_each_pair's_order": {"agree": 3, "disagree": 0}, "mean_difference": 0.0137, "mean_absolute_difference_as_percent_of_the_mean_size": 36.9, "mean_absolute_difference_in_changes_between_members_as_percent_of_their_mean_size": 36.7}, "LAK against r²SCAN": {"on_each_member's_sign": {"agree": 3, "disagree": 0}, "on_each_pair's_order": {"agree": 3, "disagree": 0}, "mean_difference": -0.009, "mean_absolute_difference_as_percent_of_the_mean_size": 24.3, "mean_absolute_difference_in_changes_between_members_as_percent_of_their_mean_size": 22.4}, "HSE06 against r²SCAN": {"on_each_member's_sign": {"agree": 2, "disagree": 0}, "on_each_pair's_order": {"agree": 1, "disagree": 0}, "mean_difference": -0.005, "mean_absolute_difference_as_percent_of_the_mean_size": 10.4, "mean_absolute_difference_in_changes_between_members_as_percent_of_their_mean_size": 6.2}}}, {"quantity": "the change in the gap once the lattice is free, in eV", "methods_and_checks": ["Plane-wave PAW calculations in VASP 6.6.1 (our patched build) of ordered supercells with the undoped lattice, on r²SCAN's structures (with rVV10 in a layered host), with no spin–orbit coupling. Our own script unfolds their bands onto the host's. None of these functionals has the carriers' dynamical screening, which narrows a real doped crystal's gap, and only the hybrid has part of their exchange. The gap's narrowing by carriers missed our check: for Si in β-Ga₂O₃ and Zn in GaAs, HSE06 gave only about 12% of that inferred from measurements, and the meta-GGAs about 5%. For 11 isovalent dopants in tetrahedral hosts and In₂O₃, HSE06's change of gap, with the lattice free, always had the measured sign, and a median error of 0.02 eV, or 18% (15 to 34% in the meta-GGAs). It missed our check on the differences between one host's dopants. The array's shape matters. For 147 dopants in two shapes of cell, scaled to one concentration, r²SCAN's change of gap differed by a median of 0.012 eV (28% of it), and for one in ten by over 0.04 eV, or more than its own size. The edges are the host's own, at Γ and at Γ, and each is the mean of any states that the dopant splits, at one k-point of the cell. Its own states, a split-off one or another valley may lie further into the gap. To that is added the undoped host's change of gap, in r²SCAN, under the strain that would free the doped cell."], "members": [{"member": "1.56% of the In sites (2.8×10²⁰ cm⁻³)", "r²SCAN": 0.034, "TASK": 0.04, "LAK": 0.03}, {"member": "3.12% of the In sites (5.6×10²⁰ cm⁻³)", "HSE06": 0.067, "r²SCAN": 0.07, "TASK": 0.081, "LAK": 0.062}, {"member": "6.25% of the In sites (1.1×10²¹ cm⁻³)", "HSE06": 0.134, "r²SCAN": 0.14, "TASK": 0.164, "LAK": 0.125}], "agreement": {"margin": 0.01, "all methods": {"on_each_member's_sign": {"agree": 3, "disagree": 0}, "on_each_pair's_order": {"agree": 3, "disagree": 0}}, "TASK against r²SCAN": {"on_each_member's_sign": {"agree": 3, "disagree": 0}, "on_each_pair's_order": {"agree": 3, "disagree": 0}, "mean_difference": 0.0137, "mean_absolute_difference_as_percent_of_the_mean_size": 16.8, "mean_absolute_difference_in_changes_between_members_as_percent_of_their_mean_size": 17.0}, "LAK against r²SCAN": {"on_each_member's_sign": {"agree": 3, "disagree": 0}, "on_each_pair's_order": {"agree": 3, "disagree": 0}, "mean_difference": -0.009, "mean_absolute_difference_as_percent_of_the_mean_size": 11.1, "mean_absolute_difference_in_changes_between_members_as_percent_of_their_mean_size": 10.4}, "HSE06 against r²SCAN": {"on_each_member's_sign": {"agree": 2, "disagree": 0}, "on_each_pair's_order": {"agree": 1, "disagree": 0}, "mean_difference": -0.0045, "mean_absolute_difference_as_percent_of_the_mean_size": 4.3, "mean_absolute_difference_in_changes_between_members_as_percent_of_their_mean_size": 4.3}}}, {"quantity": "the lattice's mean linear strain over the dopants' density, in Å³", "methods_and_checks": ["r²SCAN in VASP 6.6.1 (our patched build): the stress of an ordered supercell, relaxed at the undoped lattice, over the host's stiffness. Against measured lattices, for 17 dopants in Si, Ge, diamond, GaAs, GaSb and two oxides, the median error in the strain over the dopants' density was 0.25 Å³, or 9%, with every sign right, which passed our check. In those oxides, Nb's in SrTiO₃ was 1% too large, and Sn's in In₂O₃ 37% too small. It has no layered host."], "members": [{"member": "1.56% of the In sites (2.8×10²⁰ cm⁻³)", "r²SCAN": -4.14}, {"member": "3.12% of the In sites (5.6×10²⁰ cm⁻³)", "r²SCAN": -4.16}, {"member": "6.25% of the In sites (1.1×10²¹ cm⁻³)", "r²SCAN": -4.15}]}]}